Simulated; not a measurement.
{"molecule": "Co(SiH3)", "what": "How (silyl)cobalt ionises, takes up an electron and breaks into ions, in the gas", "formula": "H3CoSi", "ligands": {"SiH3": "silyl"}, "about": "Each species is calculated as one molecule in vacuum, in its lowest form found. Molecules are chosen to fill series, and some have never been made.", "series": ["The ions of M(SiH3), in the gas", "The ions of CoX, in the gas", "The ions of Co(SiH3)(CO)ₙ, in the gas", "Ions by the loss of SiH3 from M(SiH3), in the gas", "Ions by the loss of X from CoX, in the gas", "Ions by the loss of SiH3 from Co(SiH3)(CO)ₙ, in the gas"], "method": {"program": "PySCF 2.15.1, with density fitting. Our own code converges most of its orbitals, by direct minimisation, moves the atoms, and does some of its sums in a faster order.", "structures": "Relaxed in ωB97X-D3(BJ) and def2-TZVP (def2-SVP on C and H past 12 atoms), with core potentials beyond Kr, and with diffuse s and p functions for an anion. Differences of its forces gave the harmonic vibrations. Hirshfeld's charges and spins rest on spherical, spin-restricted Hartree–Fock atoms in their ground configurations, with fractional fillings.", "search": "A neutral's shapes, conformers and spins were searched with the learned potential OrbMol-v2, and then with DFT. Each ion was relaxed in its likely spins, first in def2-SVP, from the neutral's structure, from forms that the potential proposed and, with up to 8 atoms, from stretched and bent ones. It's the lowest form that any start reached, even if its bonds changed. Other isomers weren't searched for, and may lie lower.", "energies": "Differences of single points on those structures, with all electrons and scalar relativity (X2C), in x2c-TZVPPall with diffuse s, p and d functions (on H, x2c-TZVPall with a diffuse s). Each electronic state is the lowest found in ωB97X-D3(BJ), and the other methods start from it. Open shells are unrestricted, and so is a singlet where that was found to lower it. The main method is ωB97M-V, whose VV10 term is added after convergence, and B2GP-PLYP is a double hybrid. Each species has the spin that is lowest in ωB97M-V, unless all three other functionals put another lower. PBE0, and r²SCAN more so, tend to spread a hole or an extra electron too widely, which makes such ions too stable. An anion counts only if it holds its electron, in ωB97M-V and at its own structure, since the energy of one that doesn't depends on the basis.", "CCSD(T)": "On BHandHLYP's determinant of the same state, in x2c-QZVPPall with diffuse s to f functions (on H, x2c-TZVPPall with diffuse s and p). The empty orbitals are cut to the natural ones with fillings over about 10⁻⁴, and MP2 adds the rest. The valence is correlated, with the outer core of groups 1 to 12 and the filled d shell of groups 13 and 14. It isn't extrapolated to a complete basis.", "shared_terms": "Every method's value includes the same spin–orbit shift, from two-component X2C with Boettger's screening, in a split-valence basis, with 30% exact and 70% non-collinear Slater exchange, whose spin part is scaled where a transition metal's spin would otherwise change. In tests that scaling itself lowered a state by up to 0.14 eV (2% of an ionisation energy), and which states had it isn't recorded. The shift can also miss much of a degenerate level's lowering, which matters most in small radicals of heavy metals. Adiabatic values and thresholds are for 0 K, with the same unscaled zero-point energies. Vertical ones have none. An affinity is positive where the anion lies below the neutral.", "neutrals_whose_search_was_refined_in_PBE0-D3(BJ)_in_dft": ["SiH3"]}, "checks_against_measurements": ["On 24 measured vertical ionisation energies of transition metals' compounds (d⁰ and d¹⁰ halides and oxides, metallocenes and two carbonyls), ωB97M-V is off by a mean of 0.22 eV (2.3%), which passes the limit of 5% that was set beforehand, as do its trends. It had no case like this one, so this counts as unchecked.", "On 23 measured adiabatic ionisation energies of transition metals' compounds (small oxides, carbonyls, Cp compounds and three monofluorides), ωB97M-V is off by a mean of 0.22 eV (2.9%), which passes the limit of 5% that was set beforehand, as do its trends. It had no case like this one, so this counts as unchecked.", "On 36 measured adiabatic electron affinities of transition metals' compounds (mostly oxides and carbonyls, with only two halides), ωB97M-V is off by a mean of 0.20 eV (9.8%), which passes the limit of 12% that was set beforehand, as do its trends. It had no case like this one, so this counts as unchecked.", "On 14 measured vertical detachment energies (two thirds of them of metal halides' closed-shell anions), ωB97M-V is off by a mean of 0.13 eV (2.7%), but that is too few to judge. It gave no value for 1 more. Its mean signed error is -2.0%, and its largest is 0.22 eV. Its differences between related molecules are 17% off, and 5 of the 5 that are clearly not zero have the right sign. The other methods' mean errors are PBE0-D3(BJ) 11.1% on 14, r²SCAN-D4 15.0% on 14, B2GP-PLYP-D3(BJ) 5.4% on 14, CCSD(T) 1.2% on 14.", "On 16 measured thresholds of dissociative ionisation (of halomethanes, three hydrides and three carbonyls), ωB97M-V is off by a mean of 0.25 eV (2.1%), which passes the limit of 3% that was set beforehand, as do its trends. It had no case like this one, so this counts as unchecked.", "Vertical affinities and the other thresholds have no check of their own."], "check_of_the_search": "120 of these molecules, of up to 25 atoms, were drawn at random and calculated again from other starts, with twice the search. Of 63 main-group ones, 59 kept their ionisation energies and adiabatic affinity within 0.05 eV (about 0.5% of an ionisation energy), and in 1 a value changed by over 0.2 eV or only one search found the ion. Of 57 with a transition metal, 54 kept their ionisation energies and adiabatic affinity within 0.05 eV (about 0.5% of an ionisation energy), and in none a value changed by over 0.2 eV or only one search found the ion.", "check_in_a_second_code": "Psi4 1.11 repeated ωB97M-V's single points for 56 small molecules drawn at random, from its own first guess and with no search for the electronic state. Of 99 adiabatic ionisation energies and affinities, 88 agree within 0.02 eV (about 0.2% of an ionisation energy, or 1% of an affinity), and 9 differ by over 0.1 eV. In 8 of those Psi4's total energies are the higher, as they would be if it stopped in a higher state. The median difference is 0.3 meV. ", "doubts": ["Some of these results are doubtful; see the notes after them."], "ionisation": {"vertical_ionisation_energy": {"eV": {"ωB97M-V": 7.9, "PBE0-D3(BJ)": 7.75, "r²SCAN-D4": 7.92, "B2GP-PLYP-D3(BJ)": 8.1, "CCSD(T)": 7.81}, "agreement": "They agree on its sign, and span 0.35 eV (4% of ωB97M-V's).", "of_which_eV": {"spin–orbit": 0.0}}, "adiabatic_ionisation_energy": {"eV": {"ωB97M-V": 7.71, "PBE0-D3(BJ)": 7.56, "r²SCAN-D4": 7.75, "B2GP-PLYP-D3(BJ)": 7.87, "CCSD(T)": 7.62}, "agreement": "They agree on its sign, and span 0.31 eV (4% of ωB97M-V's).", "of_which_eV": {"zero-point": 0.0, "spin–orbit": 0.0}}, "the_ion's_relaxation_from_the_neutral's_structure_in_ωB97M-V_eV": -0.2, "the_orbital_that_is_emptied_in_ωB97M-V": {"percent_on": {"Co 3d": 61, "Co 4s": 31, "Si 3p": 7}, "rms_radius_Å": 1.3, "without_that_electron_it_is_a": "quartet"}}, "attachment": {"vertical_electron_affinity": {"eV": {"ωB97M-V": 0.65, "PBE0-D3(BJ)": 0.77, "r²SCAN-D4": 0.88, "B2GP-PLYP-D3(BJ)": -0.06, "CCSD(T)": 0.81}, "agreement": "They disagree on its sign, and span 0.94 eV (145% of ωB97M-V's).", "of_which_eV": {"spin–orbit": 0.0}}, "adiabatic_electron_affinity": {"eV": {"ωB97M-V": 0.74, "PBE0-D3(BJ)": 0.87, "r²SCAN-D4": 0.96, "B2GP-PLYP-D3(BJ)": 0.07, "CCSD(T)": 0.81}, "agreement": "They agree on its sign, and span 0.89 eV (120% of ωB97M-V's).", "of_which_eV": {"zero-point": 0.04, "spin–orbit": 0.0}}, "anion's_vertical_detachment_energy": {"eV": {"ωB97M-V": 0.95, "PBE0-D3(BJ)": 1.05, "r²SCAN-D4": 1.19, "B2GP-PLYP-D3(BJ)": 0.28, "CCSD(T)": 1.05}, "agreement": "They agree on its sign, and span 0.91 eV (96% of ωB97M-V's).", "of_which_eV": {"spin–orbit": 0.0}}, "the_ion's_relaxation_from_the_neutral's_structure_in_ωB97M-V_eV": -0.05, "the_extra_electron's_orbital_in_the_relaxed_anion_in_ωB97M-V": {"percent_on": {"Co 4s": 51, "Si 3p": 13, "Si 3s": 9, "beyond the free atoms' filled and partly filled shells": 24}, "rms_radius_Å": 2.6, "without_that_electron_it_is_a": "triplet"}}, "breaking": {"a_threshold_is": "The least energy that an electron has to bring, for two parts at rest in their lowest forms. An ion can appear later than that, since no barrier or rate of breaking is calculated, and attachment happens only at the molecule's resonances, which aren't calculated either. A negative threshold means that the step gives out energy. To break a bond into neutrals or an ion pair, an electron usually has to excite the molecule first, which can take several eV more than the energy given. Only the breaks that are listed were calculated, and another, such as one within a ligand or the loss of H2 or HX, may need less.", "breaks": [{"parts": [{"species": "Co", "name": "cobalt atom", "spins": {"Co": "quartet", "Co⁺": "triplet", "Co⁻": "triplet"}, "in_ωB97M-V_eV": {"adiabatic ionisation energy": 7.25, "adiabatic electron affinity": 1.0}}, {"species": "SiH3", "name": "silyl radical", "spins": {"SiH3": "doublet", "SiH3⁺": "singlet", "SiH3⁻": "singlet"}, "in_ωB97M-V_eV": {"adiabatic ionisation energy": 7.97, "adiabatic electron affinity": 1.45}}], "thresholds": [{"bond dissociation energy at 0 K": "Co(SiH3) → Co + SiH3", "eV": {"ωB97M-V": 2.67, "PBE0-D3(BJ)": 2.39, "r²SCAN-D4": 2.4, "B2GP-PLYP-D3(BJ)": 2.51, "CCSD(T)": 2.57}, "agreement": "They agree on its sign, and span 0.28 eV (10% of ωB97M-V's).", "of_which_eV": {"zero-point": -0.07, "spin–orbit": 0.0}}, {"dissociative ionisation": "e⁻ + Co(SiH3) → Co⁺ + SiH3 + 2 e⁻", "eV": {"ωB97M-V": 9.92, "PBE0-D3(BJ)": 10.01, "r²SCAN-D4": 10.38, "B2GP-PLYP-D3(BJ)": 9.92, "CCSD(T)": 9.97}, "agreement": "They agree on its sign, and span 0.46 eV (5% of ωB97M-V's).", "of_which_eV": {"zero-point": -0.07, "spin–orbit": -0.05}, "dissociation_energy_of_Co(SiH3)⁺_into_these_in_ωB97M-V_eV": 2.22}, {"dissociative ionisation": "e⁻ + Co(SiH3) → Co + SiH3⁺ + 2 e⁻", "eV": {"ωB97M-V": 10.65, "PBE0-D3(BJ)": 10.62, "r²SCAN-D4": 10.75, "B2GP-PLYP-D3(BJ)": 10.52, "CCSD(T)": 10.66}, "agreement": "They agree on its sign, and span 0.23 eV (2% of ωB97M-V's).", "of_which_eV": {"zero-point": -0.04, "spin–orbit": 0.0}, "dissociation_energy_of_Co(SiH3)⁺_into_these_in_ωB97M-V_eV": 2.94}, {"dissociative attachment": "e⁻ + Co(SiH3) → Co⁻ + SiH3", "eV": {"ωB97M-V": 1.67, "PBE0-D3(BJ)": 1.52, "r²SCAN-D4": 1.5, "B2GP-PLYP-D3(BJ)": 1.64, "CCSD(T)": 1.51}, "agreement": "They agree on its sign, and span 0.17 eV (10% of ωB97M-V's).", "of_which_eV": {"zero-point": -0.07, "spin–orbit": 0.0}, "dissociation_energy_of_Co(SiH3)⁻_into_these_in_ωB97M-V_eV": 2.42}, {"dissociative attachment": "e⁻ + Co(SiH3) → Co + SiH3⁻", "eV": {"ωB97M-V": 1.23, "PBE0-D3(BJ)": 1.08, "r²SCAN-D4": 1.13, "B2GP-PLYP-D3(BJ)": 1.26, "CCSD(T)": 1.2}, "agreement": "They agree on its sign, and span 0.18 eV (15% of ωB97M-V's).", "of_which_eV": {"zero-point": -0.12, "spin–orbit": 0.0}, "dissociation_energy_of_Co(SiH3)⁻_into_these_in_ωB97M-V_eV": 1.97}, {"ion pair": "e⁻ + Co(SiH3) → Co⁺ + SiH3⁻ + e⁻", "eV": {"ωB97M-V": 8.48, "PBE0-D3(BJ)": 8.7, "r²SCAN-D4": 9.11, "B2GP-PLYP-D3(BJ)": 8.68, "CCSD(T)": 8.59}, "agreement": "They agree on its sign, and span 0.63 eV (7% of ωB97M-V's).", "of_which_eV": {"zero-point": -0.12, "spin–orbit": -0.05}}]}], "notes": ["In ωB97M-V the lowest dissociative ionisation here is e⁻ + Co(SiH3) → Co⁺ + SiH3 + 2 e⁻, at 9.92 eV. It's the lowest in the other methods too.", "In ωB97M-V the lowest dissociative attachment here is e⁻ + Co(SiH3) → Co + SiH3⁻, at 1.23 eV. It's the lowest in the other methods too."]}, "structures": [{"species": "Co(SiH3)", "spin": "triplet", "⟨S²⟩_in_ωB97M-V": 2.03, "spins_relaxed": ["singlet", "triplet", "quintet"], "starts_relaxed": {"by the learned potential": 42, "by DFT": 15}, "in_ωB97X-D3(BJ)": {"parts": [{"part": "Co", "count": 1, "Hirshfeld_charge_e": 0.14, "Hirshfeld_spin": 2.0}, {"part": "SiH3", "count": 1, "distances_Å": {"Co–Si": 2.334}, "Hirshfeld_charge_e": -0.14, "Hirshfeld_spin": 0.0}], "zero_point_energy_eV": 0.652, "harmonic_wavenumbers_cm⁻¹": "289 414 417 865 959 960 2202 2206 2206", "atoms_Å": "Co 0.000 0.000 0.000; Si -0.811 1.340 -1.731; H -0.733 2.791 -1.402; H -0.046 1.148 -2.996; H -2.238 1.049 -2.047"}}, {"species": "Co(SiH3)⁺", "spin": "quartet", "⟨S²⟩_in_ωB97M-V": 3.76, "spins_relaxed": ["doublet", "quartet"], "electronic_energies_of_other_low_spins_over_this_one_eV": {"doublet": {"ωB97M-V": 0.26, "PBE0-D3(BJ)": 0.4, "r²SCAN-D4": 0.15, "B2GP-PLYP-D3(BJ)": 0.17, "note": "This is a mixture of spins (⟨S²⟩ is 1.38 in ωB97M-V), so the pure doublet's gap may differ much."}}, "starts_relaxed": {"by the learned potential": 24, "by DFT": 6}, "in_ωB97X-D3(BJ)": {"parts": [{"part": "Co", "count": 1, "Hirshfeld_charge_e": 0.71, "Hirshfeld_spin": 2.8}, {"part": "SiH3", "count": 1, "distances_Å": {"Co–Si": 2.461}, "Hirshfeld_charge_e": 0.28, "Hirshfeld_spin": 0.2}], "zero_point_energy_eV": 0.652, "harmonic_wavenumbers_cm⁻¹": "239 368 370 802 931 931 2268 2308 2308", "atoms_Å": "Co 0.000 0.000 0.000; Si -0.837 1.431 -1.818; H -0.666 2.791 -1.272; H 0.053 1.091 -2.944; H -2.236 0.989 -1.970"}}, {"species": "Co(SiH3)⁻", "spin": "quartet", "⟨S²⟩_in_ωB97M-V": 3.77, "spins_relaxed": ["doublet", "quartet"], "electronic_energies_of_other_low_spins_over_this_one_eV": {"doublet": {"ωB97M-V": 0.03, "PBE0-D3(BJ)": 0.08, "r²SCAN-D4": 0.07, "B2GP-PLYP-D3(BJ)": -0.55, "note": "This is a mixture of spins (⟨S²⟩ is 1.67 in ωB97M-V), so the pure doublet's gap may differ much."}}, "starts_relaxed": {"by the learned potential": 20, "by DFT": 6}, "in_ωB97X-D3(BJ)": {"parts": [{"part": "Co", "count": 1, "Hirshfeld_charge_e": -0.51, "Hirshfeld_spin": 2.84}, {"part": "SiH3", "count": 1, "distances_Å": {"Co–Si": 2.496}, "Hirshfeld_charge_e": -0.49, "Hirshfeld_spin": 0.16}], "zero_point_energy_eV": 0.608, "harmonic_wavenumbers_cm⁻¹": "251 314 316 882 968 968 2035 2035 2037", "atoms_Å": "Co 0.000 0.000 0.000; Si -0.842 1.454 -1.846; H -0.810 2.952 -1.617; H -0.135 1.358 -3.183; H -2.283 1.266 -2.276"}}], "notes_on_the_results": {"doubts": ["The double hybrid lies 0.71 eV outside the other functionals' range for the vertical electron affinity (and over 0.6 eV for the anion's vertical detachment energy and the adiabatic electron affinity). Either side may be wrong, as where one determinant describes a species badly.", "The methods disagree on the spin of Co(SiH3)⁻: the doublet is lower in B2GP-PLYP-D3(BJ), by up to 0.55 eV. The relaxed Co(SiH3)⁻ is taken as the quartet in every method.", "In B2GP-PLYP-D3(BJ), Co(SiH3)⁻ slid away from the electronic state that it started in.", "In B2GP-PLYP-D3(BJ), Co(SiH3)⁻ at the neutral's structure slid away from the electronic state that it started in."]}, "run_times": ["search over shapes, conformers and spins, with the learned potential OrbMol-v2 (5 atoms): 22 s on 4 vCPUs (AMD EPYC).", "ωB97X-D3(BJ) relaxations of a neutral species, with its vibrations, and its single points in four functionals and with spin–orbit coupling, and its ions at that structure, its Hartree–Fock orbitals and its dipole in small fields, in PySCF, 3 runs (1 to 5 atoms): 38 to 761 s each on 4 vCPUs (AMD EPYC, Intel Xeon).", "CCSD(T) in a quadruple-zeta basis, in PySCF, 3 runs (5 atoms): 101 to 316 s each on 8 vCPUs (AMD EPYC).", "search over the ions' shapes, conformers and spins, with the learned potential OrbMol-v2, 2 runs (4 to 5 atoms): 14 to 20 s each on 4 vCPUs (AMD EPYC).", "ωB97X-D3(BJ) relaxations of a cation, with its vibrations, and its single points in four functionals and with spin–orbit coupling, in PySCF, 3 runs (1 to 5 atoms): 26 to 252 s each on 4 vCPUs (AMD EPYC).", "ωB97X-D3(BJ) relaxations of an anion, with its vibrations, and its single points in four functionals and with spin–orbit coupling, in PySCF, 3 runs (1 to 5 atoms): 38 to 330 s each on 4 vCPUs (AMD EPYC).", "CCSD(T) in a quadruple-zeta basis, in PySCF, 6 runs (1 to 4 atoms): 8 to 25 s each on 4 vCPUs (AMD EPYC)."]}